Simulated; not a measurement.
{"formula": "Ba2Sn3O8", "space_group": "C2/m", "property": "lattice thermal conductivity", "of": {"temperature_K": 300}, "method": {"name": "the phonons' Boltzmann equation with three-phonon, four-phonon and isotope scattering, and wave-like tunnelling between branches, on forces from r²SCAN", "program": "The DFT code, phono3py 4.13 and FourPhonon 1.3, with our own scripts for the force constants", "known_error": "In our test of r²SCAN near 300 K on 44 crystals that are bonded in three dimensions, it lay typically 13% above single crystals' measured values and 50% above polycrystals', and one in ten was off by a factor of 2."}, "notes": ["The crystal is taken as perfectly ordered, and any mixing of its elements on one kind of site, as in a solid solution, would usually lower the conductivity, and greatly if their masses differ widely.", "The conductivity is a mean over directions, for the perfect lattice as it is at 0 K, whether or not that survives to this temperature.", "The force constants were fitted to the forces in 108 randomly displaced supercells, with Born charges found by perturbation theory with r²SCAN.", "The strongest bonds set the cubic forces' share, which says little of a loosely held atom.", "The carriers' medians are weighted by the heat that each mode carries, and that of the free path needn't be the product of the other two. These medians follow whichever modes still carry the heat, so more scattering can raise them.", "Branches are counted from the lowest at each wavevector.", "The phonons' mesh has 630 wavevectors, and a listed mode's share of the heat is that of all its equivalent wavevectors together. The modes nearest Γ also stand for the longer waves that the mesh misses, so their shares, and those of the lowest frequencies, depend on the mesh.", "Tunnelling between branches is in the conductivity, and is left out of the shares of the heat and of the medians.", "The grains' walls are taken to scatter every phonon. The values by axis within one grain have the bulk crystal's tunnelling.", "An element's sites are numbered in the order in which the structure lists them.", "Wavevectors q are in the reciprocal axes of the conventional cell.", "The values leave out spin–orbit coupling.", "The remaining notes are on the crystal's structure and ground state.", "The gap in r²SCAN is typically 20 to 30% too narrow, by our tests."], "structure": {"cell": {"a": 12.628, "b": 6.49, "c": 5.475, "beta": 110.01}, "sites": [["Ba", "4i", 0.2822, 0, 0.832], ["Sn", "2a", 0, 0, 0], ["Sn", "4h", 0, 0.2594, 0.5], ["O", "4i", 0.0914, 0, 0.4031], ["O", "4i", 0.3966, 0, 0.5215], ["O", "8j", 0.0929, 0.2169, 0.8853]], "relaxed_in": "r²SCAN", "starting_structure": "a calculated one, made by putting other elements into a structure from the Materials Project or the Crystallography Open Database and relaxing it with the learned potential PET-OMat"}, "values": {"conductivity_W_per_m_K": 6.6, "conductivity_by_axis_W_per_m_K": {"a": 5.2, "b": 6.5, "c": 8.0}, "principal_conductivities_W_per_m_K": [5.1, 6.5, 8.1], "isotopically_pure_conductivity_W_per_m_K": 6.6, "conductivity_in_100_nm_grains_W_per_m_K": 3.9, "conductivity_by_axis_within_one_100_nm_grain_W_per_m_K": {"a": 3.1, "b": 4.0, "c": 4.7}, "frequency_below_which_heat_is_carried_in_100_nm_grains_cm-1": {"50%": 63, "90%": 204}, "percent_of_heat_by_the_lowest_three_branches_in_100_nm_grains": 67, "lattice_thermal_diffusivity_mm2_per_s": 3.2, "isochoric_heat_capacity_MJ_per_m3_K": 2.04, "heat_carriers": {"median_free_path_nm": 62, "median_speed_km_per_s": 2.6, "median_lifetime_ps": 20, "percent_of_heat_capacity_that_carries_half_the_heat": 0.78}, "frequency_below_which_heat_is_carried_cm-1": {"50%": 50, "90%": 140}, "percent_of_heat_by_frequency_cm-1": {"0 to 25": 16, "25 to 50": 35, "50 to 75": 25, "75 to 100": 9, "100 to 125": 4, "125 to 150": 2, "150 to 175": 2, "175 to 200": 1, "200 to 225": 1, "225 to 250": 1, "over 250": 4}, "percent_of_heat_by_branch": {"1": 26, "2": 27, "3": 26, "4": 2, "5": 2, "6": 2, "7 to 39": 14}, "modes_that_carry_the_most_heat": [{"branch": 3, "at": "q = (0, 1/7, 0)", "equivalent_wavevectors": 2, "frequency_cm-1": 39, "speed_km_per_s": 5.0, "lifetime_ps": 51, "percent_of_heat": 2.7}, {"branch": 3, "at": "q = (0, 0, 1/9)", "equivalent_wavevectors": 2, "frequency_cm-1": 38, "speed_km_per_s": 5.2, "lifetime_ps": 51, "percent_of_heat": 2.5}, {"branch": 3, "at": "q = (1/5, 1/7, 0)", "equivalent_wavevectors": 4, "frequency_cm-1": 45, "speed_km_per_s": 4.9, "lifetime_ps": 32, "percent_of_heat": 2.5}, {"branch": 1, "at": "q = (1/5, 0, −1/9)", "equivalent_wavevectors": 2, "frequency_cm-1": 18, "speed_km_per_s": 2.6, "lifetime_ps": 190, "percent_of_heat": 2.4}, {"branch": 3, "at": "q = (1/5, 1/7, −1/9)", "equivalent_wavevectors": 4, "frequency_cm-1": 54, "speed_km_per_s": 4.8, "lifetime_ps": 31, "percent_of_heat": 2.3}, {"branch": 3, "at": "q = (1/5, 0, 0)", "equivalent_wavevectors": 2, "frequency_cm-1": 28, "speed_km_per_s": 5.0, "lifetime_ps": 65, "percent_of_heat": 2.2}, {"branch": 3, "at": "q = (0, 1/7, 1/9)", "equivalent_wavevectors": 4, "frequency_cm-1": 55, "speed_km_per_s": 4.9, "lifetime_ps": 28, "percent_of_heat": 2.2}, {"branch": 2, "at": "q = (0, 1/7, 0)", "equivalent_wavevectors": 2, "frequency_cm-1": 21, "speed_km_per_s": 2.8, "lifetime_ps": 120, "percent_of_heat": 1.9}], "heat_capacity_weighted_anharmonic_linewidth_percent_of_frequency": 1.7, "cubic_forces_at_classical_thermal_displacements_percent_of_harmonic": 15, "four_phonon_percent_of_heat_carrying_phonons_scattering": 3, "tunnelling_percent_of_conductivity": 3}, "ground_state": {"method": "r²SCAN", "program": "dft", "energy_above_hull_meV_per_atom": 46, "magnetic_order": "none"}, "notes_on_the_results": {"notes": ["The direction of the lowest principal value lies 9° from the normal to b and c.", "The conductivity would be 3% higher without four-phonon scattering, and 1% lower in the relaxation-time approximation.", "Our own correction for the longest sound waves, which phono3py's mesh samples poorly, gives 14% of the conductivity.", "Tunnelling isn't calculated again for the mean values without four-phonon scattering, with one isotope of each element and in grains, but is held at 0.22 W/(m K).", "By the fitted force constants, the lowest optical mode at Γ is 94 cm⁻¹, with 63% of its kinetic energy on Ba and 29% on Sn (29% on Sn2); and the lowest mode of the waves that double the cell, at the zone-boundary point q = (1, 0, 0), is 44 cm⁻¹, moving the atoms mostly along b, with 70% of its kinetic energy on Sn (52% on Sn2 and 18% on Sn1) and 20% on O.", "A separate calculation of its harmonic spectrum, by frozen waves, found no imaginary mode at its own wavevectors."]}, "run_times": {"this_property": ["Drawing of randomly displaced supercells: 1 s on 4 vCPUs (AMD EPYC).", "r²SCAN single point, 42 runs: from 9 s (39 atoms, 4 k-points) to 22 s (65 atoms, 3 k-points) on 4 vCPUs (AMD EPYC), summing to 11 min.", "r²SCAN single point, 70 runs: from 6 s (65 atoms, 4 k-points) to 18 s (65 atoms, 6 k-points) on 16 vCPUs, summing to 12 min.", "r²SCAN DFPT permittivity and Born charges with their ground state (13 atoms, 48 k-points, further k-points of its own for the field's response): 17 s on 4 vCPUs (AMD EPYC 9R45).", "phono3py and FourPhonon, phonon Boltzmann transport with three-phonon scattering and randomly sampled four-phonon processes, after a fit of force constants to given forces (13 atoms, 630 three-phonon q-points): 6.9 min on 16 vCPUs (AMD EPYC).", "Together these used 5.8 vCPU-hours."]}}